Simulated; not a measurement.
{"formula": "SrSnSe2", "space_group": "P4/mmm", "property": "refractive index and optical absorption", "method": {"name": "r²SCAN+rVV10 by independent particles, moved to HSE06's gap, without excitons, local fields, phonons or spin–orbit coupling", "program": "dft"}, "notes": ["The remaining notes are on the crystal's structure and ground state.", "With spin–orbit coupling a gap in r²SCAN+rVV10 is usually too narrow, so it needn't be nearer the real one than the gap without."], "caution": "Some of these results are doubtful; see the notes after them.", "values": {"refractive_index_at_589_nm": null, "onset_of_direct_absorption_at_1_per_μm_eV": null}, "structure": {"cell": {"a": 4.33, "c": 6.123}, "sites": [["Sr", "1a", 0, 0, 0], ["Sn", "1d", 0.5, 0.5, 0.5], ["Se", "1b", 0, 0, 0.5], ["Se", "1c", 0.5, 0.5, 0]], "relaxed_in": "r²SCAN+rVV10", "starting_structure": "a calculated one, made by putting other elements into a structure from the Materials Project or the Crystallography Open Database and relaxing it with the learned potential PET-OMat"}, "ground_state": {"method": "r²SCAN+rVV10", "program": "dft", "energy_above_hull_meV_per_atom": 29, "magnetic_order": "none"}, "notes_on_the_results": {"notes": ["The unshifted direct gap is under 0.15 eV. The dipoles grow as one over that gap, and a shift doesn't shrink them, so the absorption near the edge can be far too high. So none of the figures in these notes is given as a value.", "Optical spectrum by independent particles, in the DFT code with r²SCAN+rVV10, without excitons, local fields, phonons or spin–orbit coupling. Every transition is moved up by 0.15 eV, which makes the least direct gap 0.28 eV, as in HSE06. That is also its band gap.", "The transition across r²SCAN+rVV10's least direct gap, at R, is allowed: its Kane energy 2|p|²/m is 1.89 eV, as a mean over polarisations (2.8 across c and 0.00 along c).", "Averaged over polarisations, absorption reaches 1 per μm (10⁴ cm⁻¹) at 0.44 eV, which is 0.16 eV above the band gap of 0.28 eV, and 10 per μm at 1.29 eV. At 589 nm (2.10 eV) it is 46 per μm.", "Some polarisation reaches 1 per μm at 0.32 eV, and at 0.64 eV all of them do, a spread of 0.32 eV. By axis, it is first reached at 0.32 eV across c and 0.64 eV along c.", "Up to 7 eV, the mean ε₂, smoothed by 0.1 eV, has peaks of 20 at 2.4 eV and 6.1 at 5.5 eV.", "With the ions held, the mean permittivity is 16.39 in the static limit, for a long-wave index of 4.05 and a birefringence of 0.251. At 589 nm the mean refractive index is 4.17 (4.13 across c and 4.27 along c), with a birefringence of 0.137. That photon's energy lies above the direct gap, so the index there is the real part of a complex one, and can change fast with the wavelength. The mean index doesn't rise from 656 nm to 486, where it is 4.31 and 3.17, so it has no Abbe number.", "Sunlight (AM1.5G) offers 69.0 mA/cm² above the band gap of 0.28 eV, of which a film 500 nm thick on a mirror, with no reflection at its front, absorbs 65.7. With only the radiative loss of a perfect absorber with that gap, the film's efficiency would be 3.8%.", "The shift exceeds the gap that it corrects, so the strength of the absorption near the edge is uncertain.", "The remaining notes are on the crystal's structure and ground state.", "Another structure of this formula, one from Alexandria in space group Cm, lies 11 meV per atom below the crystal.", "In r²SCAN+rVV10, a gap as narrow as this crystal's is often half the real one, or less."], "on_the_method": {"known_error": "Our tests don't cover a spectrum that fails its checks."}}, "run_times": {"this_property": ["HSE06 single point with band energies, 3 runs (4 atoms, 245 k-points): from 13 s to 17 s (both of those: bands at 7 k-points) on 16 vCPUs (AMD EPYC), summing to 45 s.", "r²SCAN+rVV10 single point with independent-particle optics (4 atoms, 256 k-points, 55 bands, k·p interpolation between the k-points): 26 s on 4 vCPUs (AMD EPYC).", "r²SCAN+rVV10 single point with independent-particle optics (4 atoms, 256 k-points, 1 k-point for the optics, 11 empty bands): 9 s on 4 vCPUs (AMD EPYC).", "Together these used 14 vCPU-minutes."]}}